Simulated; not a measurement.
{"formula": "Ge2TeSe", "space_group": "R3m", "property": "Bader charges", "method": {"name": "r²SCAN+rVV10, with Bader's analysis of the density", "program": "our DFT code", "known_error": "In our tests on over 100 crystals, our DFT code's and VASP's mean charges of an element differed by 0.01 e in the median, and by about 0.3 e at most, in perchlorates, where our DFT code's match a calculation with all the electrons."}, "notes": ["Sites are numbered by element in the order of the structure's list, and are given only where an element's atoms differ by 0.05 e or more.", "A Bader charge is not an oxidation state: in a salt it's usually smaller, and in an alloy it also counts how the atoms share the space.", "Our own script averages the atoms' charges, and gives any maximum of the density on a bond between two like atoms of a non-metal or metalloid to those atoms.", "The values leave out spin–orbit coupling.", "The remaining notes are on the crystal's structure and ground state.", "With spin–orbit coupling a gap in r²SCAN+rVV10 is usually too narrow, so it needn't be nearer the real one than the gap without."], "caution": "The crystal's structure or ground state is in some doubt; see the notes after the results.", "structure": {"cell": {"a": 3.941, "c": 23.933}, "sites": [["Ge", "3a", 0, 0, 0], ["Ge", "3a", 0, 0, 0.17], ["Te", "3a", 0, 0, 0.5681], ["Se", "3a", 0, 0, 0.3864]], "relaxed_in": "r²SCAN+rVV10", "starting_structure": "a calculated one from the Alexandria database"}, "values": {"mean_charges_e": {"Ge": 0.51, "Te": -0.37, "Se": -0.66}, "charges_of_unlike_sites_e": {"Ge1": 0.62, "Ge2": 0.4}, "mean_basin_volumes_Å3": {"Ge": 22.1, "Te": 31.9, "Se": 31.2}}, "ground_state": {"method": "r²SCAN+rVV10", "program": "our DFT code", "energy_above_hull_meV_per_atom": 85, "magnetic_order": "none"}, "notes_on_the_results": {"notes": ["The remaining notes are on the crystal's structure and ground state.", "Another structure of this formula, one from the Materials Project in space group R-3m, whose strongest bonds, judged by their lengths, form a three-dimensional network, lies 11 meV per atom below the crystal.", "In r²SCAN+rVV10, a gap as narrow as this crystal's is often half the real one, or less."]}, "run_times": {"this_property": ["Our DFT code, r²SCAN+rVV10 single point with Bader charges (4 atoms, 432 k-points): 12 s on 4 vCPUs (AMD EPYC)."]}}